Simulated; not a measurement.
{"formula": "SnS", "space_group": "R3m", "property": "orbital make-up of the electronic states", "method": {"name": "r²SCAN+rVV10, with Löwdin's projections of the states", "program": "our DFT code", "known_error": "In our tests on 61 crystals, our DFT code and VASP agreed within 0.05 eV on a centre and 1 point on a share nine times in ten, but another choice of orbitals often changes a share by 10 to 60% of itself, and typically moves a centre by 0.1 eV, or by 0.3 for an early metal's d and 0.7 for a metal's p."}, "notes": ["Our DFT code projects the states on free atoms' orbitals, made orthogonal by Löwdin's method, and our own script averages over energy, so counts and shares are approximate.", "A shell's centre is the mean energy of the middle 80% of its filled states, over all its element's atoms, and its marks are the means around their 10% and 90% points. Its count includes its share of the bonds, so a formally empty shell has one too.", "Energies are from the valence-band top, and states are counted down to −17 eV. A shell may have gaps between its marks, so its centre is a mean and needn't be a level. Weight in a distant band can pull a mark far out, and the centre too.", "The shares of the highest filled and the lowest empty state are means over any states that are degenerate with them. Those within 0.3 eV can differ, since a flatter band nearby can outweigh that state.", "The rest of the states lies in shells that aren't named, such as most elements' outer s, or in no orbital, as between the atoms.", "These states are calculated without spin–orbit coupling, which would split Sn 5p, and could mix or swap the make-up of the band edges.", "The remaining notes are on the crystal's structure and ground state.", "The ground state's two gaps alone don't show whether spin–orbit coupling has inverted the bands.", "With spin–orbit coupling a gap in r²SCAN+rVV10 is usually too narrow, unless the bands are inverted, so it needn't be nearer the real one than the gap without."], "caution": "The crystal's structure or ground state is in some doubt; see the notes after the results.", "values": {"filled_shells": {"Sn 5s": {"electrons_per_atom": 1.9, "centre_eV": -6.15, "lower_mark_eV": -9.6, "upper_mark_eV": -1.2}, "Sn 5p": {"electrons_per_atom": 1.7, "centre_eV": null, "lower_mark_eV": null, "upper_mark_eV": -1.5}, "S 3p": {"electrons_per_atom": 4.6, "centre_eV": -3.92, "lower_mark_eV": -7.2, "upper_mark_eV": -1.5}}, "shares_within_0.3_eV_of_the_valence_band_top_percent": {"Sn 5p": 33, "S 3p": 33, "Sn 5s": 24, "the rest": 11}, "shares_within_0.3_eV_of_the_conduction_band_bottom_percent": {"Sn 5p": 60, "S 3p": 14, "Sn 5s": 8, "the rest": 18}, "shares_of_the_highest_filled_state_percent": {"Sn 5p": 51, "S 3p": 18, "Sn 5s": 13, "the rest": 18}, "shares_of_the_lowest_empty_state_percent": {"Sn 5p": 58, "S 3p": 15, "Sn 5s": 9, "the rest": 17}}, "structure": {"cell": {"a": 4.07, "c": 10.263}, "sites": [["Sn", "3a", 0, 0, 0], ["S", "3a", 0, 0, 0.4768]], "relaxed_in": "r²SCAN+rVV10", "starting_structure": "a calculated one from the Open Quantum Materials Database"}, "ground_state": {"method": "r²SCAN+rVV10", "program": "our DFT code", "energy_above_hull_meV_per_atom": 88, "magnetic_order": "none"}, "notes_on_the_results": {"notes": ["Part of Sn 5p lies far down, among the s bands, which pull its lower mark down to −13.8 eV, and can pull its centre too, which comes out at −5.16 eV, so neither is given as a value.", "The remaining notes are on the crystal's structure and ground state.", "The crystal lies 88 meV per atom above another structure of this formula, a measured one (COD 8104281) in space group Pnma.", "In r²SCAN+rVV10, a gap as narrow as this crystal's is often half the real one, or less."]}, "run_times": {"this_property": ["Our DFT code, r²SCAN+rVV10 single point with density of states (2 atoms, 9×9×9 k-mesh, 17×17×17 k-mesh for the density of states): 9 s on 4 vCPUs (AMD EPYC)."]}}